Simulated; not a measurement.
{"series": "The resistivity of B between the sites in conductors for wiring (those whose own defects typically add over 60 µΩ·cm per at.%)", "what_changes": "the conductor, and the site in a compound", "about": "These values are gathered from the members' own records, and the series may have further members that aren't given here. A pair of members is compared in the methods that have both. The methods disagree on it if two put it in opposite orders, each by more than any stated margin, and it's otherwise too close to tell if one is within that margin. Signs are counted likewise. A percentage is null where the mean size is within the margin. Agreement between methods doesn't show that they're right.", "quantities": [{"quantity": "the added resistivity in the dilute limit, in µΩ·cm per at.%, as a mean over directions", "methods_and_checks": ["The cold residual resistivity of a lone relaxed defect, by plane-wave PAW DFT, with no spin–orbit coupling. This method passed its lab check on elemental metals. The main method differed from the measured residual resistivities of 67 solutes and vacancies, in 12 elemental metals, by 30% on average, where our limit for passing is 35%. The 6 vacancies were off by a factor of 1.6 on average (5 too high), and the 12 solutes in cobalt by a factor of 1.6 on average (11 too low). The worst was a magnetic solute, too low by a factor of 4.9 in r²SCAN, but within a quarter in three other functionals. The main method differed from 6 less certain values, among them Ru's only two, by a factor of 2.3 on average. We found no measurement for Rh, Ir or a compound."], "members": [{"member": "CoSi: B between the sites", "note": "Its final runs have a smearing of 0.03 eV, in place of our usual 0.1, unless this note says otherwise. Defects add very much in this crystal, as they do in semimetals. The value is only the slope at vanishing concentration, with the pure, cold crystal's Fermi level. A whole at.% would shift and blur the bands, and may add far less, as it may at room temperature. The small cell's value is 71% higher, so the large one's may not have converged. Its r²SCAN energy of formation is about 0.3 eV lower than in the small cell, and so may not have converged. In r²SCAN, PBEsol, RPBE and LAK the program warns that the defect's disturbance fills the supercell.", "r²SCAN": 756.0, "PBEsol": 617.0, "RPBE": 593.0, "LAK": 930.0}, {"member": "MoSi2: B between the sites", "note": "Defects add very much in this crystal, as they do in semimetals. The value is only the slope at vanishing concentration, with the pure, cold crystal's Fermi level. A whole at.% would shift and blur the bands, and may add far less, as it may at room temperature. The small cell's value is 55% higher, so the large one's may not have converged. Its r²SCAN energy of formation is about 0.4 eV lower than in the small cell, and so may not have converged. In r²SCAN, PBEsol, RPBE and LAK the program warns that the defect's disturbance fills the supercell.", "r²SCAN": 128.0, "PBEsol": 89.1, "RPBE": 102.0, "LAK": 191.0}, {"member": "RhSi: B between the sites", "note": "Defects add very much in this crystal, as they do in semimetals. The value is only the slope at vanishing concentration, with the pure, cold crystal's Fermi level. A whole at.% would shift and blur the bands, and may add far less, as it may at room temperature. The small cell's value is 16% lower, so the large one's may not have converged. In r²SCAN, PBEsol, RPBE and LAK the program warns that the defect's disturbance fills the supercell.", "r²SCAN": 130.0, "PBEsol": 130.0, "RPBE": 133.0, "LAK": 136.0}, {"member": "TiSi: B between the sites", "note": "Defects add very much in this crystal, as they do in semimetals. The value is only the slope at vanishing concentration, with the pure, cold crystal's Fermi level. A whole at.% would shift and blur the bands, and may add far less, as it may at room temperature.", "r²SCAN": 28.6, "PBEsol": 29.7, "RPBE": 29.5, "LAK": 29.5}, {"member": "VSi2: B between the sites", "note": "Defects add very much in this crystal, as they do in semimetals. The value is only the slope at vanishing concentration, with the pure, cold crystal's Fermi level. A whole at.% would shift and blur the bands, and may add far less, as it may at room temperature.", "r²SCAN": 43.2, "PBEsol": 38.8, "RPBE": 39.5, "LAK": 43.7}, {"member": "WSi2: B between the sites", "note": "Defects add very much in this crystal, as they do in semimetals. The value is only the slope at vanishing concentration, with the pure, cold crystal's Fermi level. A whole at.% would shift and blur the bands, and may add far less, as it may at room temperature. The small cell's value is 72% higher, so the large one's may not have converged. Its r²SCAN energy of formation is about 0.3 eV lower than in the small cell, and so may not have converged. In r²SCAN, PBEsol, RPBE and LAK the program warns that the defect's disturbance fills the supercell.", "r²SCAN": 66.8, "PBEsol": 52.6, "RPBE": 56.5, "LAK": 76.4}], "agreement": {"margin": 0.1, "all methods": {"on_each_member's_sign": {"agree": 6, "disagree": 0}, "on_each_pair's_order": {"agree": 14, "disagree": 1}}, "PBEsol against r²SCAN": {"on_each_member's_sign": {"agree": 6, "disagree": 0}, "on_each_pair's_order": {"agree": 15, "disagree": 0}, "mean_difference": -32.6, "mean_absolute_difference_as_percent_of_the_mean_size": 17.1, "mean_absolute_difference_in_changes_between_members_as_percent_of_their_mean_size": 20.9}, "RPBE against r²SCAN": {"on_each_member's_sign": {"agree": 6, "disagree": 0}, "on_each_pair's_order": {"agree": 15, "disagree": 0}, "mean_difference": -33.2, "mean_absolute_difference_as_percent_of_the_mean_size": 18.0, "mean_absolute_difference_in_changes_between_members_as_percent_of_their_mean_size": 23.2}, "LAK against r²SCAN": {"on_each_member's_sign": {"agree": 6, "disagree": 0}, "on_each_pair's_order": {"agree": 14, "disagree": 1}, "mean_difference": 42.3, "mean_absolute_difference_as_percent_of_the_mean_size": 22.0, "mean_absolute_difference_in_changes_between_members_as_percent_of_their_mean_size": 26.7}}}]}